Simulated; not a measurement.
{"formula": "Pd5IrSe12", "space_group": "C2/m", "property": "orbital make-up of the electronic states", "method": {"name": "r²SCAN+rVV10, with Löwdin's projections of the states", "program": "our DFT code", "known_error": "In our tests on 61 crystals, our DFT code and VASP agreed within 0.05 eV on a centre and 1 point on a share nine times in ten, but another choice of orbitals often changes a share by 10 to 60% of itself, and typically moves a centre by 0.1 eV, or by 0.3 for an early metal's d and 0.7 for a metal's p."}, "notes": ["Our DFT code projects the states on free atoms' orbitals, made orthogonal by Löwdin's method, and our own script averages over energy, so counts and shares are approximate.", "A shell's centre is the mean energy of the middle 80% of its filled states, over all its element's atoms, and its marks are the means around their 10% and 90% points. Its count includes its share of the bonds, so a formally empty shell has one too.", "Energies are from the Fermi level, and states are counted down to −12 eV, or −17 for Se 4p. A shell may have gaps between its marks, so its centre is a mean and needn't be a level. Weight in a distant band can pull a mark far out, and the centre too.", "Densities of states are of both spins, and are converged to about 5%, except beside narrow peaks and in dips. Those at the Fermi level are averaged over about 0.1 eV, so beside a steep edge they take in its tail.", "The rest of the states lies in shells that aren't named, such as most elements' outer s, or in no orbital, as between the atoms. Most metals' empty p shells aren't projected on, so their neighbours' counts and shares take in part of that weight.", "These states are calculated without spin–orbit coupling, which would split Ir 5d and Se 4p."], "structure": {"cell": {"a": 6.427, "b": 11.137, "c": 10.711, "beta": 101.55}, "sites": [["Pd", "2a", 0, 0, 0], ["Pd", "4g", 0, 0.3334, 0], ["Pd", "4h", 0, 0.1667, 0.5], ["Ir", "2d", 0, 0.5, 0.5], ["Se", "4i", 0.1289, 0, 0.3771], ["Se", "4i", 0.2924, 0, 0.875], ["Se", "8j", 0.1239, 0.335, 0.377], ["Se", "8j", 0.2086, 0.1663, 0.125]], "relaxed_in": "r²SCAN+rVV10", "starting_structure": "a calculated one from the Alexandria database"}, "values": {"filled_shells": {"Pd 4d": {"electrons_per_atom": 8.7, "centre_eV": -4.04, "lower_mark_eV": -5.7, "upper_mark_eV": -2.2}, "Ir 5d": {"electrons_per_atom": 7.6, "centre_eV": -2.78, "lower_mark_eV": -5.3, "upper_mark_eV": -0.7}, "Se 4p": {"electrons_per_atom": 4.3, "centre_eV": -3.39, "lower_mark_eV": -5.9, "upper_mark_eV": -0.9}}, "states_at_the_fermi_level_per_eV_per_atom": 0.22, "mean_states_per_eV_per_atom_in_ranges_from_the_fermi_level": {"−1.5 to 0 eV": 0.55, "−0.3 to 0 eV": 0.26, "0 to 0.3 eV": 0.22, "0 to 1.5 eV": 0.55}, "shares_at_the_fermi_level_percent": {"Se 4p": 78, "Pd 4d": 9, "Ir 5d": 9, "the rest": 4}, "states_at_the_fermi_level_per_eV_per_atom_of_its_element": {"Pd 4d": 0.074, "Ir 5d": 0.36, "Se 4p": 0.25}}, "ground_state": {"method": "r²SCAN+rVV10", "program": "our DFT code", "energy_above_hull_meV_per_atom": 23, "magnetic_order": "none"}, "notes_on_the_results": {"notes": ["Within 1.5 eV of the Fermi level the density of states, per eV and atom and averaged over about 0.1 eV, is highest (0.89) at the upper end of that range. Within 1.5 eV of the Fermi level it is lowest (0.19) at +0.10 eV."]}, "run_times": {"this_property": ["Our DFT code, r²SCAN+rVV10 single point with density of states (18 atoms, 196 k-points, 1,008-point k-mesh for the density of states): 2.6 min on 16 vCPUs (Intel Xeon)."]}}